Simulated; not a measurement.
{"formula": "EuGa2Te4", "space_group": "Cccm", "property": "orbital make-up of the electronic states", "method": {"name": "r²SCAN+rVV10, with Löwdin's projections of the states", "program": "our DFT code", "known_error": "In our tests on 61 crystals, our DFT code and VASP agreed within 0.05 eV on a centre and 1 point on a share nine times in ten, but another choice of orbitals often changes a share by 10 to 60% of itself, and typically moves a centre by 0.1 eV, or by 0.3 for an early metal's d and 0.7 for a metal's p."}, "notes": ["Our DFT code projects the states on free atoms' orbitals, made orthogonal by Löwdin's method, and our own script averages over energy, so counts and shares are approximate.", "A shell's centre is the mean energy of the middle 80% of its filled states, over all its element's atoms, and its marks are the means around their 10% and 90% points. Its count includes its share of the bonds, so a formally empty shell has one too.", "Energies are from the Fermi level, and states are counted down to −12 eV, or −17 for Eu 5d, Ga 4s, Ga 4p, Te 5s and Te 5p. A shell may have gaps between its marks, so its centre is a mean and needn't be a level. Weight in a distant band can pull a mark far out, and the centre too.", "Densities of states are of both spins, and are converged to about 5%, except beside narrow peaks and in dips. Those at the Fermi level are averaged over about 0.1 eV, so beside a steep edge they take in its tail.", "Most metals' empty p shells aren't projected on, so their neighbours' counts and shares take in part of that weight.", "The d shell of Eu is wide enough to take in part of the neighbours' states, so its weight in the filled states and at the Fermi level can be too high.", "These states are calculated without spin–orbit coupling, which would split Eu 4f and Te 5p.", "The remaining notes are on the crystal's structure and ground state.", "r²SCAN can make the volume of a compound of divalent Eu 5% too small."], "caution": "The crystal's structure or ground state is in some doubt; see the notes after the results.", "structure": {"cell": {"a": 6.726, "b": 11.493, "c": 11.546}, "sites": [["Eu", "4a", 0, 0, 0.25], ["Ga", "8l", 0.0014, 0.2591, 0], ["Te", "8k", 0.25, 0.25, 0.1768], ["Te", "8l", 0.2359, 0.9264, 0]], "relaxed_in": "r²SCAN+rVV10", "starting_structure": "a calculated one from the Materials Project"}, "values": {"filled_shells": {"Eu 5d": {"electrons_per_atom": 1.3, "centre_eV": null, "lower_mark_eV": null, "upper_mark_eV": -1.8}, "Eu 4f": {"electrons_per_atom": 6.9, "centre_eV": -0.11, "lower_mark_eV": -0.2, "upper_mark_eV": -0.1}, "Ga 4s": {"electrons_per_atom": 1.2, "centre_eV": -7.45, "lower_mark_eV": -12.7, "upper_mark_eV": -4.2}, "Ga 4p": {"electrons_per_atom": 1.8, "centre_eV": null, "lower_mark_eV": null, "upper_mark_eV": -2.2}, "Te 5s": {"electrons_per_atom": 1.7, "centre_eV": -11.56, "lower_mark_eV": -12.8, "upper_mark_eV": -7.5}, "Te 5p": {"electrons_per_atom": 4.3, "centre_eV": -3.03, "lower_mark_eV": -5.8, "upper_mark_eV": -1.7}}, "states_at_the_fermi_level_per_eV_per_atom": null, "mean_states_per_eV_per_atom_in_ranges_from_the_fermi_level": {"−1.5 to 0 eV": 0.76, "−0.3 to 0 eV": 3.33, "0 to 0.3 eV": 0.05, "0 to 1.5 eV": 0.22}, "shares_at_the_fermi_level_percent": {"Eu 4f": 96, "Te 5p": 2}, "states_at_the_fermi_level_per_eV_per_atom_of_its_element": null}, "ground_state": {"method": "r²SCAN+rVV10", "program": "our DFT code", "energy_above_hull_meV_per_atom": 0, "magnetic_order": "antiferromagnetic", "kind_of_order_is_decided_in_this_method": false}, "notes_on_the_results": {"notes": ["Part of Eu 5d lies far down, among the s bands, which pull its lower mark down to −11.8 eV, and can pull its centre too, which comes out at −4.24 eV, so neither is given as a value.", "Part of Ga 4p lies far down, among the s bands, which pull its lower mark down to −11.9 eV, and can pull its centre too, which comes out at −5.65 eV, so neither is given as a value.", "No value is given for the states at the Fermi level, since the states vary too steeply with energy there for an average to describe them.", "Within 1.5 eV of the Fermi level the density of states, per eV and atom and averaged over about 0.1 eV, is highest (5.07) at −0.10 eV. It stays above half of that from −0.23 to −0.03 eV. Unaveraged, it is under 0.002, as in a gap or a very light band, from about −1.04 to −0.39 eV.", "The remaining notes are on the crystal's structure and ground state.", "Learned potentials relaxed some other structures of this formula and put them higher, and DFT didn't calculate them, so one may still be lower.", "The magnetic order is undecided, since the lowest states are too close to rank with confidence.", "r²SCAN puts europium's filled 4f states too high, which often closes a gap. In that functional the crystal's electrons nearly fill whole bands, so the real one may well be a semiconductor.", "r²SCAN+rVV10 can choose the wrong magnetic order in a metal."]}, "run_times": {"this_property": ["Our DFT code, r²SCAN+rVV10 single point with density of states (28 atoms, 54 k-points, 360-point k-mesh for the density of states, spin-polarised): 4.3 min on 16 vCPUs (AMD EPYC)."]}}